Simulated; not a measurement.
{"formula": "Cs2WOCl5", "space_group": "I4mm", "property": "a calculation that gave no result", "of": {"calculation": "magnetocrystalline anisotropy", "settings": {"functional": "r2SCAN", "self-consistent": false}}, "method": {"name": "magnetocrystalline anisotropy, for the crystal as relaxed in r²SCAN+U+rVV10 (U = 3 eV on W)", "program": "dft"}, "notes": ["The remaining notes are on the crystal's structure and ground state.", "The magnetic orders were compared without spin–orbit coupling, which is strong on W, and can change which is lowest.", "r²SCAN+U+rVV10 can choose the wrong magnetic order, or give one to a crystal that really has none.", "A U can give moments to a compound with one d electron that really has none, as it does the metal SrVO₃, and VO₂, whose ions really pair."], "caution": "The crystal's structure or ground state is in some doubt; see the notes after the results.", "structure": {"cell": {"a": 7.105, "c": 10.232}, "sites": [["Cs", "4b", 0, 0.5, 0], ["W", "2a", 0, 0, 0.2296], ["O", "2a", 0, 0, 0.0629], ["Cl", "2a", 0, 0, 0.4793], ["Cl", "8c", 0.2387, 0.2387, 0.2506]], "relaxed_in": "r²SCAN+U+rVV10 (U = 3 eV on W)", "starting_structure": "a calculated one from the Alexandria database"}, "ground_state": {"method": "r²SCAN+U+rVV10", "program": "dft", "energy_above_hull_meV_per_atom": 0, "magnetic_order": "antiferromagnetic"}, "notes_on_the_results": {"notes": ["The anisotropy is not settled, since the spins' response to spin–orbit coupling could not be solved in second variation. Self-consistent runs, which don't need that response, weren't made.", "The remaining notes are on the crystal's structure and ground state.", "The gap in r²SCAN+U+rVV10 may be too narrow, but a U on Mo or W can also open a gap in a crystal that is really a metal."]}, "run_times": {"this_calculation": ["r²SCAN single point with force-theorem magnetic anisotropy, stopped by an error (18 atoms, 32 k-points, spin-polarised): 3.0 min on 16 vCPUs (Intel Xeon).", "r²SCAN single point (18 atoms, 32 k-points, spin-polarised): 1.8 min on 4 vCPUs (Intel Xeon).", "pymatgen, Ewald sums of magnetic dipoles: 1 s on 4 vCPUs (AMD EPYC).", "Together these used 54 vCPU-minutes."]}}